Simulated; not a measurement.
{"formula": "MgHf2Ru5B2", "space_group": "P4/mbm", "property": "relaxed structure and formation energy", "method": {"name": "r²SCAN", "program": "dft", "known_error": "On alloys and other crystals with few anions or none in our tests, it missed measured formation enthalpies by 0.05 eV per atom and volumes by 1.5% on average. Its competing phases and elements may have used any of our builds. Put on one zero, their energies agreed within 0.13 meV per atom in nine of ten, but about one magnetic run in fifty ended in another state."}, "notes": ["A learned potential took the relaxation's first steps, and DFT finished it. No distortion of lower symmetry was looked for, except any that an order of spins or orbitals brings, so the crystal may be unstable against one.", "The values with spin–orbit coupling rest on a further run, with no atom moved. All the others leave it out.", "The hull is built from a list of measured and predicted phases of these elements, in the same method. Most of those were relaxed by a learned potential and then loosely by DFT, which in a few left the potential's cell as it was.", "In our tests the cohesive energies of 22 transition metals missed by 0.4 eV per atom on average, and a compound carries its elements' errors in proportion.", "The states at the Fermi level are averaged over about 0.1 eV.", "A label such as Ru1 counts that element's sites, in the structure's order.", "Our list of phases has no other structure of this formula, so none was compared."], "values": {"formation_energy_eV_per_atom": -0.544, "energy_above_hull_meV_per_atom": 29, "cohesive_energy_eV_per_atom": 6.37, "band_gap_eV": 0.0, "states_at_fermi_level_per_eV_per_atom": 0.79, "unenhanced_sommerfeld_coefficient_mJ_per_K2_per_mol_of_atoms": 1.85, "density_g_per_cm3": 11.21, "volume_Å3_per_atom": 13.46, "magnetic_order": "none", "formation_energy_with_spin_orbit_eV_per_atom": -0.546, "band_gap_with_spin_orbit_eV": 0.0, "states_at_fermi_level_with_spin_orbit_per_eV_per_atom": 0.79, "dimensions_of_bonding": 3, "is_polar": false, "nearest_neighbours_Å": {"Ru–B": 2.18, "Hf–B": 2.63, "Mg–Ru": 2.65}, "neighbours": {"Mg": "8 Ru at 2.65 Å [cube]", "Hf": "3 B (1 at 2.63 and 2 at 2.85 Å), 10 Ru (2 at 2.79, 4 at 2.85 and 4 at 2.95 Å) and 2 Hf at 3.09 Å", "Ru1": "4 B at 2.26 Å, 6 Ru (4 at 2.71 and 2 at 3.09 Å) and 4 Hf at 2.79 Å", "Ru2": "2 B at 2.18 Å (90° apart), 2 Mg at 2.65 Å, 6 Ru at 2.71 to 3.09 Å and 4 Hf (2 at 2.85 and 2 at 2.95 Å)", "B": "6 Ru (4 at 2.18 and 2 at 2.26 Å) and 3 Hf (1 at 2.63 and 2 at 2.85 Å)"}, "shortest_distances_of_other_pairs_Å": {"Mg–Mg": 3.09, "Mg–Hf": 3.44}, "lowest_mixture_of_other_formulas": [{"formula": "Hf3Ru5B2", "space_group": "P4/mbm", "share_of_atoms": 0.667, "formation_energy_eV_per_atom": -0.73, "structure_is_by_analogy": true}, {"formula": "Mg2Ru5B4", "space_group": "Pbam", "share_of_atoms": 0.183, "formation_energy_eV_per_atom": -0.385, "structure_is_from": "the Materials Project"}, {"formula": "Mg3Ru2", "space_group": "P4_132", "share_of_atoms": 0.111, "formation_energy_eV_per_atom": -0.138, "structure_is_from": "the Materials Project"}, {"formula": "Ru", "share_of_atoms": 0.039}], "energy_above_that_mixture_meV_per_atom": 29}, "structure": {"cell": {"a": 9.336, "c": 3.089}, "sites": [["Mg", "2a", 0, 0, 0], ["Hf", "4g", 0.1757, 0.6757, 0], ["Ru", "2c", 0, 0.5, 0.5], ["Ru", "8j", 0.0715, 0.2189, 0.5], ["B", "4g", 0.3747, 0.8747, 0]], "relaxed_in": "r²SCAN", "before_relaxation": {"source": "a calculated one from the Alexandria database", "space_group": "P4/mbm", "cell": {"a": 9.404, "c": 3.105}, "sites": [["Mg", "2a", 0, 0, 0], ["Hf", "4g", 0.176, 0.676, 0], ["Ru", "2c", 0, 0.5, 0.5], ["Ru", "8j", 0.0715, 0.2191, 0.5], ["B", "4g", 0.3744, 0.8744, 0]]}}, "notes_on_the_results": {"notes": ["The formation energy is relative to hcp Mg, hcp Hf, hcp Ru and α-rhombohedral B.", "No lower state came from starting with parallel or opposed spins."]}, "run_times": {"relaxation_and_ground_state": ["The learned potential PET-MAD, first guess at the structure, which DFT may not use (20 atoms): 8 s on 4 vCPUs (AMD EPYC).", "r²SCAN single point, 7 runs (20 atoms): from 21 s (144 k-points, light settings) to 63 s (112 k-points, spin-polarised, light settings) on 4 vCPUs (Intel Xeon), summing to 4.5 min.", "r²SCAN single point, 5 runs: from 17 s (20 atoms, 324 k-points) to 46 s (40 atoms, 72 k-points, spin-polarised, light settings) on 16 vCPUs (Intel Xeon), summing to 2.3 min.", "r²SCAN relaxation, 2 runs (20 atoms): 32 s (144 k-points, 5 steps) and 34 s (324 k-points, 4 steps) on 16 vCPUs (Intel Xeon).", "r²SCAN single point with band energies (20 atoms, 162 k-points, bands at 114 k-points): 29 s on 16 vCPUs (Intel Xeon).", "r²SCAN single point with density of states (20 atoms, 90 k-points, 720-point k-mesh for the density of states): 25 s on 16 vCPUs (Intel Xeon).", "r²SCAN+SOC single point with density of states (20 atoms, 90 k-points, 720-point k-mesh for the density of states): 80 s on 16 vCPUs (Intel Xeon).", "Together these used 1.8 vCPU-hours."]}}